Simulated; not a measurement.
{"formula": "Na3IrCl6", "space_group": "P2_1/c", "property": "electric field gradients and quadrupole couplings", "method": {"name": "r²SCAN", "program": "dft", "known_error": "These runs use's own PAW data, which differ from the ground state's."}, "notes": ["The gradients are for atoms at rest. Vzz is the tensor's principal value of largest size. A coupling is the size of eQVzz/h, for the isotope's tabulated quadrupole moment Q (Stone, IAEA, INDC(NDS)-0833, 2021). A site's number counts its element's sites in the structure's order.", "Spin–orbit coupling is left out, which can move the gradients at and beside Ir. In our tests it moved some heavy elements' by next to nothing, and Bi's in Bi₂Se₃ by over half.", "The remaining notes are on the crystal's structure and ground state.", "In our tests on compounds of Rh, Ir, Pd, Pt or Au with oxygen or a halogen, the gap in r²SCAN was typically 30 to 50% narrower than HSE06's, which may itself be too wide.", "With spin–orbit coupling a gap in r²SCAN is usually too narrow, so it needn't be nearer the real one than the gap without."], "caution": "Some of these results are doubtful; see the notes after them.", "values": {"sites": {"Na1": {"Vzz_1e21_V_per_m2": 0.163, "asymmetry": 0.92, "isotope": "23Na", "quadrupole_coupling_size_MHz": 0.41, "highest_NQR_line_MHz": 0.232}, "Na2": {"Vzz_1e21_V_per_m2": -0.5, "asymmetry": 0.98, "isotope": "23Na", "quadrupole_coupling_size_MHz": 1.27, "highest_NQR_line_MHz": 0.726}, "Ir": {"Vzz_1e21_V_per_m2": -1.21, "asymmetry": 0.63, "Vzz_axis": "towards a neighbouring Cl", "isotope": "191Ir", "quadrupole_coupling_size_MHz": 23.8, "highest_NQR_line_MHz": 12.7}, "Cl1": {"Vzz_1e21_V_per_m2": 18.6, "asymmetry": 0.07, "isotope": "35Cl", "quadrupole_coupling_size_MHz": 36.8, "highest_NQR_line_MHz": 18.4}, "Cl2": {"Vzz_1e21_V_per_m2": 19.5, "asymmetry": 0.07, "isotope": "35Cl", "quadrupole_coupling_size_MHz": 38.4, "highest_NQR_line_MHz": 19.2}, "Cl3": {"Vzz_1e21_V_per_m2": 19.0, "asymmetry": 0.17, "isotope": "35Cl", "quadrupole_coupling_size_MHz": 37.6, "highest_NQR_line_MHz": 18.9}}}, "structure": {"cell": {"a": 6.589, "b": 6.997, "c": 11.669, "beta": 124.19}, "sites": [["Na", "2a", 0, 0, 0], ["Na", "4e", 0.2162, 0.0873, 0.7479], ["Ir", "2d", 0.5, 0, 0.5], ["Cl", "4e", 0.1452, 0.1734, 0.4379], ["Cl", "4e", 0.2708, 0.7131, 0.4314], ["Cl", "4e", 0.4047, 0.0455, 0.2737]], "relaxed_in": "r²SCAN", "starting_structure": "a calculated one from the Alexandria database"}, "ground_state": {"method": "r²SCAN", "program": "dft", "energy_above_hull_meV_per_atom": 26, "magnetic_order": "none"}, "notes_on_the_results": {"notes": ["By Löwdin's projections in the DFT code, Ir's d orbitals hold 7.64 electrons, and dxy + dx²−y² − (dxz + dyz)/2 − dz² is 0.00, with z along the axis of Vzz. These counts move charge from anions to cations, so they compare only between sites with like neighbours, and to about 0.03 electron. A positive imbalance makes Vzz more positive, but uneven p orbitals, which aren't counted, often outweigh it.", "The gradient at Ir is less sure than the known error says.", "Where the asymmetry is near 1, Vzz's sign and axis say little."]}, "run_times": {"this_property": ["r²SCAN single point with electric field gradients (20 atoms, 96 k-points): 84 s on 4 vCPUs (Intel Xeon).", "r²SCAN single point (20 atoms, 96 k-points): 25 s on 16 vCPUs (Intel Xeon).", "Together these used 12 vCPU-minutes."]}}